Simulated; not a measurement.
{"material": "amorphous Zn₀.₈Y₀.₂O₁.₁ on GaN", "family": "amorphous insulators on GaN and silicon carbide", "design": {"channel": "GaN", "host": "Zn", "guest": "Y", "share": 0.2, "nitrogen": 0}, "what": "one periodic stack of amorphous Zn₀.₈Y₀.₂O₁.₁ and GaN(0001), with two interfaces", "formula": "Ga120Y12Zn48H18N120O75", "method": "Quenched from the melt with the learned potential PET-MAD, and partly relaxed in r²SCAN with the channel's inner planes held. The barriers use this stack's line-up, HSE06 edges for the channel, and dielectric-dependent PBE0 edges for the vibrating glass. The channel is two mirrored halves, whose backs are capped with hydrogen and face each other across a gap.", "check_against_measurements": {"summary": "Barriers for holes were compared with 18 photoemission values from three groups, mostly of simple oxides on GaN. A change of insulator within one group's values was 0.63 eV off, against 1.03 eV for predicting no change, but among the metal oxides alone it was hardly better than predicting no change. Barriers for electrons failed the same check (1.6 eV off, no better than no change), and oxynitrides, the interface's own dipole and the other properties are unchecked.", "properties": {"barrier for holes": {"bar": "missed, with an error in a change of 0.63 eV, where 0.5 was allowed and predicting no change gives 1.03", "least_change_taken_as_resolved": "0.65 eV"}}, "failed": {"barrier for electrons": "an error in a change of 1.63 eV, against a bar of 0.50 and 1.60 for predicting no change"}}, "known_limit": "Against 12 measured cases on GaN and SiC, ten of this method's conduction edges were within about 0.8 eV, as often high as low. MgO's was about 3 eV too low, and that of an oxide of Al and Ti 1.5 eV too high. So a change in the barrier for electrons between insulators was no better than predicting none.", "caveats": ["By our own rule, a cell is partly crystallised if its cations' strongest Bragg peak is over half a perfect crystal's. Glassy ones have 0.15 to 0.4 of it, and some lie between.", "The hybrid's gaps of these glasses can miss those of real films by about 2 eV either way. Silica's is 9.9 eV against a measured 8.9 (Afanas'ev and Stesmans, 2000), and MgO's barriers on GaN are 2.3 eV for holes and 0.1 for electrons, against a measured 1.2 and 2.8 (Supardan and colleagues, 2019)."], "against_photoemission": "This very pair wasn't compared. In the check's ZnO on GaN, the barrier for holes is 0.71 eV below one group's measured value. This design may miss by another amount.", "quench_ps": 14.1, "partly_crystallised": false, "strongest_bragg_peak_of_the_cations": 0.26, "barriers_ev": {"electrons": -0.227, "holes": 0.711}, "r2scan_gap_at_one_k_point_ev": 2.16, "largest_force_left_ev_angstrom": 0.022, "structure_from_learned_potential": {"lattice_angstrom": [[9.567, 5.524, 0.0], [-9.567, 5.524, 0.0], [0.0, 0.0, 47.398]], "sites_fractional": [["Ga", 0.0011, 0.5022, 0.591], ["Ga", 0.1641, 0.8345, 0.5909], ["Ga", 0.9992, 0.0005, 0.5928], ["Ga", 0.1674, 0.336, 0.5927], ["Ga", 0.3306, 0.6691, 0.5909], ["Ga", 0.3361, 0.1695, 0.5922], ["Ga", 0.5009, 0.5037, 0.5921], ["Ga", 0.6645, 0.8349, 0.5918], ["Ga", 0.503, 0.0018, 0.5916], ["Ga", 0.6687, 0.3351, 0.594], ["Ga", 0.8319, 0.668, 0.5912], ["Ga", 0.8338, 0.1677, 0.5918], ["N", 0.1651, 0.6683, 0.5774], ["N", 0.3355, 0.003, 0.5787], ["N", 0.1684, 0.1691, 0.5795], ["N", 0.3328, 0.5013, 0.5787], ["N", 0.4989, 0.8344, 0.5781], ["N", 0.5028, 0.3364, 0.5795], ["N", 0.6646, 0.6692, 0.5781], ["N", 0.8324, 0.0004, 0.5786], ["N", 0.668, 0.1701, 0.5788], ["N", 0.8323, 0.4993, 0.5785], ["N", 0.9982, 0.8355, 0.5781], ["N", 0.0014, 0.3342, 0.5786], ["Ga", 0.1664, 0.6668, 0.5367], ["Ga", 0.3338, 0.0005, 0.5373], ["Ga", 0.1668, 0.1669, 0.5377], ["Ga", 0.3332, 0.4998, 0.5374], ["Ga", 0.5001, 0.8336, 0.537], ["Ga", 0.5009, 0.3338, 0.5377], ["Ga", 0.6663, 0.6671, 0.5371], ["Ga", 0.8333, 0.9999, 0.5374], ["Ga", 0.667, 0.1676, 0.5375], ["Ga", 0.8328, 0.4994, 0.5374], ["Ga", 0.9996, 0.8338, 0.5372], ["Ga", 0.0004, 0.3333, 0.5373], ["N", 0.0, 0.5, 0.5237], ["N", 0.1667, 0.8333, 0.5237], ["N", 0.0, 0.0, 0.5237], ["N", 0.1667, 0.3333, 0.5237], ["N", 0.3333, 0.6667, 0.5237], ["N", 0.3333, 0.1667, 0.5237], ["N", 0.5, 0.5, 0.5237], ["N", 0.6667, 0.8333, 0.5237], ["N", 0.5, 0.0, 0.5237], ["N", 0.6667, 0.3333, 0.5237], ["N", 0.8333, 0.6667, 0.5237], ["N", 0.8333, 0.1667, 0.5237], ["Ga", 0.0, 0.5, 0.4824], ["Ga", 0.1667, 0.8333, 0.4824], ["Ga", 0.0, 0.0, 0.4824], ["Ga", 0.1667, 0.3333, 0.4824], ["Ga", 0.3333, 0.6667, 0.4824], ["Ga", 0.3333, 0.1667, 0.4824], ["Ga", 0.5, 0.5, 0.4824], ["Ga", 0.6667, 0.8333, 0.4824], ["Ga", 0.5, 0.0, 0.4824], ["Ga", 0.6667, 0.3333, 0.4824], ["Ga", 0.8333, 0.6667, 0.4824], ["Ga", 0.8333, 0.1667, 0.4824], ["N", 0.1667, 0.6667, 0.4689], ["N", 0.3333, 1.0, 0.4689], ["N", 0.1667, 0.1667, 0.4689], ["N", 0.3333, 0.5, 0.4689], ["N", 0.5, 0.8333, 0.4689], ["N", 0.5, 0.3333, 0.4689], ["N", 0.6667, 0.6667, 0.4689], ["N", 0.8333, 1.0, 0.4689], ["N", 0.6667, 0.1667, 0.4689], ["N", 0.8333, 0.5, 0.4689], ["N", 0.0, 0.8333, 0.4689], ["N", 1.0, 0.3333, 0.4689], ["Ga", 0.1667, 0.6667, 0.4276], ["Ga", 0.3333, 1.0, 0.4276], ["Ga", 0.1667, 0.1667, 0.4276], ["Ga", 0.3333, 0.5, 0.4276], ["Ga", 0.5, 0.8333, 0.4276], ["Ga", 0.5, 0.3333, 0.4276], ["Ga", 0.6667, 0.6667, 0.4276], ["Ga", 0.8333, 1.0, 0.4276], ["Ga", 0.6667, 0.1667, 0.4276], ["Ga", 0.8333, 0.5, 0.4276], ["Ga", 0.0, 0.8333, 0.4276], ["Ga", 1.0, 0.3333, 0.4276], ["N", 0.0, 0.5, 0.4141], ["N", 0.1667, 0.8333, 0.4141], ["N", 0.0, 0.0, 0.4141], ["N", 0.1667, 0.3333, 0.4141], ["N", 0.3333, 0.6667, 0.4141], ["N", 0.3333, 0.1667, 0.4141], ["N", 0.5, 0.5, 0.4141], ["N", 0.6667, 0.8333, 0.4141], ["N", 0.5, 0.0, 0.4141], ["N", 0.6667, 0.3333, 0.4141], ["N", 0.8333, 0.6667, 0.4141], ["N", 0.8333, 0.1667, 0.4141], ["Ga", 0.0, 0.5, 0.3728], ["Ga", 0.1667, 0.8333, 0.3728], ["Ga", 0.0, 0.0, 0.3728], ["Ga", 0.1667, 0.3333, 0.3728], ["Ga", 0.3333, 0.6667, 0.3728], ["Ga", 0.3333, 0.1667, 0.3728], ["Ga", 0.5, 0.5, 0.3728], ["Ga", 0.6667, 0.8333, 0.3728], ["Ga", 0.5, 0.0, 0.3728], ["Ga", 0.6667, 0.3333, 0.3728], ["Ga", 0.8333, 0.6667, 0.3728], ["Ga", 0.8333, 0.1667, 0.3728], ["N", 0.1667, 0.6667, 0.3593], ["N", 0.3333, 1.0, 0.3593], ["N", 0.1667, 0.1667, 0.3593], ["N", 0.3333, 0.5, 0.3593], ["N", 0.5, 0.8333, 0.3593], ["N", 0.5, 0.3333, 0.3593], ["N", 0.6667, 0.6667, 0.3593], ["N", 0.8333, 1.0, 0.3593], ["N", 0.6667, 0.1667, 0.3593], ["N", 0.8333, 0.5, 0.3593], ["N", 0.0, 0.8333, 0.3593], ["N", 1.0, 0.3333, 0.3593], ["H", 0.3333, 1.0, 0.3378], ["H", 0.1667, 0.1667, 0.3378], ["H", 0.3333, 0.5, 0.3378], ["H", 0.5, 0.8333, 0.3378], ["H", 0.6667, 0.6667, 0.3378], ["H", 0.6667, 0.1667, 0.3378], ["H", 0.8333, 0.5, 0.3378], ["H", 0.0, 0.8333, 0.3378], ["H", 1.0, 0.3333, 0.3378], ["Ga", 0.0006, 0.5016, 0.0006], ["Ga", 0.1676, 0.8307, 0.9988], ["Ga", 0.9995, 0.9979, 0.0015], ["Ga", 0.1628, 0.3315, 0.0002], ["Ga", 0.335, 0.6665, 0.9992], ["Ga", 0.331, 0.1631, 0.9996], ["Ga", 0.5005, 0.4981, 0.9979], ["Ga", 0.668, 0.8342, 0.9994], ["Ga", 0.4966, 0.9983, 0.0003], ["Ga", 0.6663, 0.3369, 0.0006], ["Ga", 0.8304, 0.6639, 0.9998], ["Ga", 0.8305, 0.1654, 0.0015], ["N", 0.169, 0.6666, 0.0134], ["N", 0.3303, 0.9974, 0.0135], ["N", 0.1662, 0.1667, 0.0136], ["N", 0.3335, 0.4979, 0.0123], ["N", 0.501, 0.8332, 0.0132], ["N", 0.497, 0.3322, 0.013], ["N", 0.6638, 0.6652, 0.0128], ["N", 0.8326, 0.9992, 0.014], ["N", 0.6636, 0.1671, 0.0135], ["N", 0.8336, 0.5004, 0.014], ["N", 0.9999, 0.8298, 0.0132], ["N", 0.998, 0.333, 0.0139], ["Ga", 0.1674, 0.6671, 0.0546], ["Ga", 0.3327, 0.9995, 0.0546], ["Ga", 0.1671, 0.167, 0.0548], ["Ga", 0.334, 0.5, 0.0541], ["Ga", 0.5002, 0.8332, 0.0545], ["Ga", 0.4994, 0.3335, 0.0544], ["Ga", 0.666, 0.6662, 0.0543], ["Ga", 0.833, 0.9995, 0.055], ["Ga", 0.666, 0.1668, 0.0548], ["Ga", 0.8335, 0.5002, 0.0549], ["Ga", 0.0003, 0.8324, 0.0545], ["Ga", 0.0001, 0.3336, 0.055], ["N", 0.0, 0.5, 0.0683], ["N", 0.1667, 0.8333, 0.0683], ["N", 0.0, 0.0, 0.0683], ["N", 0.1667, 0.3333, 0.0683], ["N", 0.3333, 0.6667, 0.0683], ["N", 0.3333, 0.1667, 0.0683], ["N", 0.5, 0.5, 0.0683], ["N", 0.6667, 0.8333, 0.0683], ["N", 0.5, 0.0, 0.0683], ["N", 0.6667, 0.3333, 0.0683], ["N", 0.8333, 0.6667, 0.0683], ["N", 0.8333, 0.1667, 0.0683], ["Ga", 0.0, 0.5, 0.1096], ["Ga", 0.1667, 0.8333, 0.1096], ["Ga", 0.0, 0.0, 0.1096], ["Ga", 0.1667, 0.3333, 0.1096], ["Ga", 0.3333, 0.6667, 0.1096], ["Ga", 0.3333, 0.1667, 0.1096], ["Ga", 0.5, 0.5, 0.1096], ["Ga", 0.6667, 0.8333, 0.1096], ["Ga", 0.5, 0.0, 0.1096], ["Ga", 0.6667, 0.3333, 0.1096], ["Ga", 0.8333, 0.6667, 0.1096], ["Ga", 0.8333, 0.1667, 0.1096], ["N", 0.1667, 0.6667, 0.1231], ["N", 0.3333, 1.0, 0.1231], ["N", 0.1667, 0.1667, 0.1231], ["N", 0.3333, 0.5, 0.1231], ["N", 0.5, 0.8333, 0.1231], ["N", 0.5, 0.3333, 0.1231], ["N", 0.6667, 0.6667, 0.1231], ["N", 0.8333, 1.0, 0.1231], ["N", 0.6667, 0.1667, 0.1231], ["N", 0.8333, 0.5, 0.1231], ["N", 0.0, 0.8333, 0.1231], ["N", 1.0, 0.3333, 0.1231], ["Ga", 0.1667, 0.6667, 0.1644], ["Ga", 0.3333, 1.0, 0.1644], ["Ga", 0.1667, 0.1667, 0.1644], ["Ga", 0.3333, 0.5, 0.1644], ["Ga", 0.5, 0.8333, 0.1644], ["Ga", 0.5, 0.3333, 0.1644], ["Ga", 0.6667, 0.6667, 0.1644], ["Ga", 0.8333, 1.0, 0.1644], ["Ga", 0.6667, 0.1667, 0.1644], ["Ga", 0.8333, 0.5, 0.1644], ["Ga", 0.0, 0.8333, 0.1644], ["Ga", 1.0, 0.3333, 0.1644], ["N", 0.0, 0.5, 0.1779], ["N", 0.1667, 0.8333, 0.1779], ["N", 0.0, 0.0, 0.1779], ["N", 0.1667, 0.3333, 0.1779], ["N", 0.3333, 0.6667, 0.1779], ["N", 0.3333, 0.1667, 0.1779], ["N", 0.5, 0.5, 0.1779], ["N", 0.6667, 0.8333, 0.1779], ["N", 0.5, 0.0, 0.1779], ["N", 0.6667, 0.3333, 0.1779], ["N", 0.8333, 0.6667, 0.1779], ["N", 0.8333, 0.1667, 0.1779], ["Ga", 0.0, 0.5, 0.2192], ["Ga", 0.1667, 0.8333, 0.2192], ["Ga", 0.0, 0.0, 0.2192], ["Ga", 0.1667, 0.3333, 0.2192], ["Ga", 0.3333, 0.6667, 0.2192], ["Ga", 0.3333, 0.1667, 0.2192], ["Ga", 0.5, 0.5, 0.2192], ["Ga", 0.6667, 0.8333, 0.2192], ["Ga", 0.5, 0.0, 0.2192], ["Ga", 0.6667, 0.3333, 0.2192], ["Ga", 0.8333, 0.6667, 0.2192], ["Ga", 0.8333, 0.1667, 0.2192], ["N", 0.1667, 0.6667, 0.2327], ["N", 0.3333, 1.0, 0.2327], ["N", 0.1667, 0.1667, 0.2327], ["N", 0.3333, 0.5, 0.2327], ["N", 0.5, 0.8333, 0.2327], ["N", 0.5, 0.3333, 0.2327], ["N", 0.6667, 0.6667, 0.2327], ["N", 0.8333, 1.0, 0.2327], ["N", 0.6667, 0.1667, 0.2327], ["N", 0.8333, 0.5, 0.2327], ["N", 0.0, 0.8333, 0.2327], ["N", 1.0, 0.3333, 0.2327], ["H", 0.3333, 1.0, 0.2542], ["H", 0.1667, 0.1667, 0.2542], ["H", 0.3333, 0.5, 0.2542], ["H", 0.5, 0.8333, 0.2542], ["H", 0.6667, 0.6667, 0.2542], ["H", 0.6667, 0.1667, 0.2542], ["H", 0.8333, 0.5, 0.2542], ["H", 0.0, 0.8333, 0.2542], ["H", 1.0, 0.3333, 0.2542], ["O", 0.9284, 0.6236, 0.9072], ["O", 0.8306, 0.5088, 0.727], ["O", 0.5726, 0.3451, 0.7542], ["O", 0.6582, 0.8366, 0.6316], ["Zn", 0.8521, 0.0228, 0.943], ["O", 0.3146, 0.0454, 0.8577], ["Zn", 0.9667, 0.4861, 0.705], ["O", 0.0054, 0.5075, 0.9616], ["O", 0.489, 0.6655, 0.9104], ["Zn", 0.1652, 0.1643, 0.6486], ["Y", 0.9837, 0.4747, 0.8819], ["Zn", 0.6909, 0.1772, 0.8952], ["O", 0.6987, 0.0094, 0.9049], ["O", 0.1705, 0.3441, 0.6333], ["Zn", 0.0242, 0.6645, 0.8132], ["Zn", 0.8831, 0.195, 0.7084], ["Zn", 0.5401, 0.5765, 0.7023], ["Zn", 0.0383, 0.3587, 0.8179], ["Zn", 0.1447, 0.9868, 0.7739], ["O", 0.0035, 0.5039, 0.6301], ["O", 0.5063, 0.4955, 0.9578], ["O", 0.6671, 0.3497, 0.9613], ["Y", 0.9388, 0.1468, 0.7689], ["O", 0.4716, 0.0152, 0.7616], ["O", 0.3367, 0.8324, 0.9053], ["Y", 0.1629, 0.6856, 0.6587], ["O", 0.2222, 0.0292, 0.7374], ["Zn", 0.1596, 0.1646, 0.9427], ["O", 0.3124, 0.293, 0.9124], ["O", 0.347, 0.8861, 0.6756], ["Zn", 0.6498, 0.0929, 0.7423], ["O", 0.3557, 0.6275, 0.8491], ["Y", 0.3265, 0.4844, 0.9322], ["Zn", 0.4851, 0.8196, 0.6516], ["O", 0.7631, 0.023, 0.6844], ["O", 0.8049, 0.7913, 0.909], ["O", 0.7328, 0.2902, 0.8618], ["Zn", 0.3352, 0.9965, 0.6444], ["O", 0.2042, 0.1963, 0.6869], ["O", 0.171, 0.8238, 0.9593], ["O", 0.437, 0.6546, 0.6797], ["Zn", 0.482, 0.305, 0.9385], ["Zn", 0.2673, 0.4346, 0.8558], ["O", 0.9641, 0.9661, 0.7845], ["O", 0.3574, 0.4881, 0.7325], ["Zn", 0.984, 0.3314, 0.9436], ["O", 0.7209, 0.7204, 0.687], ["O", 0.4089, 0.7053, 0.7823], ["O", 0.4949, 0.0019, 0.9612], ["O", 0.4725, 0.4913, 0.7976], ["Y", 0.8592, 0.7092, 0.8712], ["Zn", 0.2655, 0.9778, 0.8223], ["Y", 0.1774, 0.1299, 0.8807], ["Zn", 0.8629, 0.6838, 0.7042], ["O", 0.6549, 0.6794, 0.7464], ["Zn", 0.6319, 0.3474, 0.7147], ["O", 0.8208, 0.1636, 0.9622], ["Zn", 0.3041, 0.3052, 0.8074], ["Zn", 0.0915, 0.0515, 0.7144], ["O", 0.8367, 0.1698, 0.6308], ["O", 0.1702, 0.839, 0.6291], ["O", 0.3227, 0.669, 0.6299], ["O", 0.6842, 0.5389, 0.8484], ["Zn", 0.526, 0.4891, 0.7572], ["Zn", 0.3221, 0.8154, 0.7723], ["Y", 0.5203, 0.856, 0.9317], ["Zn", 0.6647, 0.6757, 0.9392], ["Y", 0.5495, 0.3133, 0.848], ["O", 0.1724, 0.5374, 0.909], ["O", 0.0063, 0.1075, 0.9119], ["Y", 0.3611, 0.9747, 0.7184], ["O", 0.5262, 0.1738, 0.9157], ["O", 0.7287, 0.968, 0.7471], ["O", 0.962, 0.4691, 0.804], ["O", 0.1824, 0.8353, 0.7949], ["O", 0.5832, 0.15, 0.7062], ["Y", 0.9929, 0.8246, 0.9354], ["O", 0.93, 0.8668, 0.724], ["O", 0.6813, 0.845, 0.96], ["O", 0.6286, 0.2746, 0.8077], ["O", 0.0718, 0.3645, 0.8572], ["O", 0.9992, 0.9954, 0.9626], ["Y", 0.7978, 0.4262, 0.7716], ["Zn", 0.6738, 0.6778, 0.6479], ["Zn", 0.4786, 0.6778, 0.8192], ["O", 0.8554, 0.336, 0.9161], ["O", 0.8716, 0.3178, 0.6805], ["O", 0.1464, 0.3256, 0.9606], ["Zn", 0.2023, 0.3472, 0.7076], ["O", 0.0519, 0.7031, 0.8551], ["Zn", 0.3009, 0.5089, 0.7714], ["O", 0.9638, 0.6289, 0.6785], ["Zn", 0.3397, 0.0079, 0.9345], ["O", 0.1451, 0.4953, 0.6925], ["O", 0.8603, 0.1436, 0.813], ["Zn", 0.2183, 0.8619, 0.8785], ["O", 0.3214, 0.1541, 0.9604], ["O", 0.8204, 0.6552, 0.9609], ["O", 0.4963, 0.5055, 0.6318], ["O", 0.8095, 0.65, 0.629], ["Zn", 0.6814, 0.6101, 0.8109], ["O", 0.8473, 0.642, 0.7894], ["O", 0.9316, 0.9398, 0.8571], ["Zn", 0.7603, 0.8803, 0.712], ["Zn", 0.6583, 0.18, 0.9475], ["Zn", 0.3189, 0.6383, 0.7125], ["O", 0.6688, 0.3324, 0.6346], ["Zn", 0.8579, 0.9565, 0.8208], ["O", 0.2828, 0.7615, 0.7327], ["Zn", 0.6084, 0.801, 0.769], ["O", 0.5522, 0.4165, 0.6881], ["O", 0.8295, 0.2584, 0.75], ["O", 0.1584, 0.3382, 0.7895], ["Zn", 0.3479, 0.683, 0.886], ["Zn", 0.8405, 0.5143, 0.6474], ["O", 0.036, 0.1958, 0.7274], ["O", 0.1715, 0.9642, 0.9079], ["Zn", 0.8335, 0.9974, 0.6483], ["O", 0.343, 0.6682, 0.9602], ["Y", 0.6711, 0.1543, 0.6626], ["Zn", 0.5017, 0.3458, 0.6509], ["Zn", 0.8388, 0.4952, 0.9408], ["Zn", 0.4774, 0.1793, 0.7779], ["O", 0.6766, 0.7905, 0.8094], ["Zn", 0.7552, 0.2229, 0.826], ["O", 0.329, 0.3056, 0.8491], ["O", 0.5127, 0.0022, 0.631], ["Zn", 0.3366, 0.5154, 0.649], ["O", 0.9994, 0.0175, 0.6315], ["O", 0.3441, 0.172, 0.6327], ["Zn", 0.9992, 0.3408, 0.6486], ["Zn", 0.1774, 0.6628, 0.9414], ["Zn", 0.8378, 0.972, 0.889], ["Zn", 0.8579, 0.7821, 0.7618], ["O", 0.3043, 0.1372, 0.7966]]}, "structure_after_r2scan": {"lattice_angstrom": [[9.567, 5.524, 0.0], [-9.567, 5.524, 0.0], [0.0, 0.0, 47.398]], "sites_fractional": [["Ga", 0.0019, 0.5009, 0.5912], ["Ga", 0.1647, 0.8331, 0.5912], ["Ga", 0.9994, 0.9992, 0.5929], ["Ga", 0.1681, 0.3351, 0.5928], ["Ga", 0.3314, 0.6679, 0.5911], ["Ga", 0.3367, 0.1679, 0.5924], ["Ga", 0.5014, 0.5022, 0.5922], ["Ga", 0.6649, 0.8335, 0.592], ["Ga", 0.504, 0.0005, 0.5917], ["Ga", 0.6695, 0.3338, 0.594], ["Ga", 0.8325, 0.6669, 0.5913], ["Ga", 0.8346, 0.1666, 0.5921], ["N", 0.166, 0.6673, 0.5775], ["N", 0.3362, 0.0018, 0.5788], ["N", 0.1691, 0.168, 0.5796], ["N", 0.3336, 0.5004, 0.5788], ["N", 0.4996, 0.8333, 0.5781], ["N", 0.5034, 0.3351, 0.5796], ["N", 0.6652, 0.668, 0.5782], ["N", 0.8328, 0.9993, 0.5787], ["N", 0.6689, 0.1691, 0.5788], ["N", 0.8332, 0.4983, 0.5786], ["N", 0.999, 0.8345, 0.5782], ["N", 0.0021, 0.3331, 0.5787], ["Ga", 0.1665, 0.6668, 0.5369], ["Ga", 0.3339, 0.0004, 0.5374], ["Ga", 0.1669, 0.1669, 0.5378], ["Ga", 0.3333, 0.4998, 0.5374], ["Ga", 0.5002, 0.8335, 0.5371], ["Ga", 0.501, 0.3337, 0.5378], ["Ga", 0.6664, 0.667, 0.5372], ["Ga", 0.8333, 0.9998, 0.5375], ["Ga", 0.6672, 0.1676, 0.5375], ["Ga", 0.8329, 0.4993, 0.5375], ["Ga", 0.9997, 0.8337, 0.5373], ["Ga", 0.0005, 0.3332, 0.5374], ["N", 0.0, 0.5, 0.5237], ["N", 0.1667, 0.8333, 0.5237], ["N", 0.0, 0.0, 0.5237], ["N", 0.1667, 0.3333, 0.5237], ["N", 0.3333, 0.6667, 0.5237], ["N", 0.3333, 0.1667, 0.5237], ["N", 0.5, 0.5, 0.5237], ["N", 0.6667, 0.8333, 0.5237], ["N", 0.5, 0.0, 0.5237], ["N", 0.6667, 0.3333, 0.5237], ["N", 0.8333, 0.6667, 0.5237], ["N", 0.8333, 0.1667, 0.5237], ["Ga", 0.0, 0.5, 0.4824], ["Ga", 0.1667, 0.8333, 0.4824], ["Ga", 0.0, 0.0, 0.4824], ["Ga", 0.1667, 0.3333, 0.4824], ["Ga", 0.3333, 0.6667, 0.4824], ["Ga", 0.3333, 0.1667, 0.4824], ["Ga", 0.5, 0.5, 0.4824], ["Ga", 0.6667, 0.8333, 0.4824], ["Ga", 0.5, 0.0, 0.4824], ["Ga", 0.6667, 0.3333, 0.4824], ["Ga", 0.8333, 0.6667, 0.4824], ["Ga", 0.8333, 0.1667, 0.4824], ["N", 0.1667, 0.6667, 0.4689], ["N", 0.3333, 1.0, 0.4689], ["N", 0.1667, 0.1667, 0.4689], ["N", 0.3333, 0.5, 0.4689], ["N", 0.5, 0.8333, 0.4689], ["N", 0.5, 0.3333, 0.4689], ["N", 0.6667, 0.6667, 0.4689], ["N", 0.8333, 1.0, 0.4689], ["N", 0.6667, 0.1667, 0.4689], ["N", 0.8333, 0.5, 0.4689], ["N", 0.0, 0.8333, 0.4689], ["N", 1.0, 0.3333, 0.4689], ["Ga", 0.1667, 0.6667, 0.4276], ["Ga", 0.3333, 1.0, 0.4276], ["Ga", 0.1667, 0.1667, 0.4276], ["Ga", 0.3333, 0.5, 0.4276], ["Ga", 0.5, 0.8333, 0.4276], ["Ga", 0.5, 0.3333, 0.4276], ["Ga", 0.6667, 0.6667, 0.4276], ["Ga", 0.8333, 1.0, 0.4276], ["Ga", 0.6667, 0.1667, 0.4276], ["Ga", 0.8333, 0.5, 0.4276], ["Ga", 0.0, 0.8333, 0.4276], ["Ga", 1.0, 0.3333, 0.4276], ["N", 0.0, 0.5, 0.4141], ["N", 0.1667, 0.8333, 0.4141], ["N", 0.0, 0.0, 0.4141], ["N", 0.1667, 0.3333, 0.4141], ["N", 0.3333, 0.6667, 0.4141], ["N", 0.3333, 0.1667, 0.4141], ["N", 0.5, 0.5, 0.4141], ["N", 0.6667, 0.8333, 0.4141], ["N", 0.5, 0.0, 0.4141], ["N", 0.6667, 0.3333, 0.4141], ["N", 0.8333, 0.6667, 0.4141], ["N", 0.8333, 0.1667, 0.4141], ["Ga", 0.0, 0.5, 0.3728], ["Ga", 0.1667, 0.8333, 0.3728], ["Ga", 0.0, 0.0, 0.3728], ["Ga", 0.1667, 0.3333, 0.3728], ["Ga", 0.3333, 0.6667, 0.3728], ["Ga", 0.3333, 0.1667, 0.3728], ["Ga", 0.5, 0.5, 0.3728], ["Ga", 0.6667, 0.8333, 0.3728], ["Ga", 0.5, 0.0, 0.3728], ["Ga", 0.6667, 0.3333, 0.3728], ["Ga", 0.8333, 0.6667, 0.3728], ["Ga", 0.8333, 0.1667, 0.3728], ["N", 0.1667, 0.6667, 0.3593], ["N", 0.3333, 1.0, 0.3593], ["N", 0.1667, 0.1667, 0.3593], ["N", 0.3333, 0.5, 0.3593], ["N", 0.5, 0.8333, 0.3593], ["N", 0.5, 0.3333, 0.3593], ["N", 0.6667, 0.6667, 0.3593], ["N", 0.8333, 1.0, 0.3593], ["N", 0.6667, 0.1667, 0.3593], ["N", 0.8333, 0.5, 0.3593], ["N", 0.0, 0.8333, 0.3593], ["N", 1.0, 0.3333, 0.3593], ["H", 0.3333, 1.0, 0.3378], ["H", 0.1667, 0.1667, 0.3378], ["H", 0.3333, 0.5, 0.3378], ["H", 0.5, 0.8333, 0.3378], ["H", 0.6667, 0.6667, 0.3378], ["H", 0.6667, 0.1667, 0.3378], ["H", 0.8333, 0.5, 0.3378], ["H", 0.0, 0.8333, 0.3378], ["H", 1.0, 0.3333, 0.3378], ["Ga", 0.001, 0.5021, 0.0007], ["Ga", 0.1679, 0.831, 0.9988], ["Ga", 0.9998, 0.9982, 0.0013], ["Ga", 0.163, 0.3316, 0.0001], ["Ga", 0.3355, 0.6669, 0.9993], ["Ga", 0.3316, 0.1633, 0.9994], ["Ga", 0.501, 0.4984, 0.9978], ["Ga", 0.6684, 0.8345, 0.9994], ["Ga", 0.4972, 0.999, 0.9999], ["Ga", 0.6665, 0.3372, 0.0003], ["Ga", 0.831, 0.6644, 0.9999], ["Ga", 0.8308, 0.1656, 0.0015], ["N", 0.1697, 0.6671, 0.0135], ["N", 0.3311, 0.9978, 0.0134], ["N", 0.1668, 0.1668, 0.0134], ["N", 0.3339, 0.4982, 0.0123], ["N", 0.5016, 0.8341, 0.0131], ["N", 0.4974, 0.3324, 0.013], ["N", 0.6643, 0.6656, 0.0129], ["N", 0.8332, 0.9996, 0.014], ["N", 0.6638, 0.1675, 0.0134], ["N", 0.8337, 0.5005, 0.014], ["N", 0.0005, 0.8305, 0.0132], ["N", 0.9985, 0.3333, 0.0138], ["Ga", 0.1675, 0.6673, 0.0545], ["Ga", 0.3328, 0.9996, 0.0545], ["Ga", 0.1671, 0.167, 0.0546], ["Ga", 0.3339, 0.5, 0.054], ["Ga", 0.5003, 0.8335, 0.0544], ["Ga", 0.4994, 0.3335, 0.0543], ["Ga", 0.666, 0.6663, 0.0542], ["Ga", 0.833, 0.9996, 0.055], ["Ga", 0.6659, 0.1668, 0.0547], ["Ga", 0.8334, 0.5002, 0.0549], ["Ga", 0.0004, 0.8325, 0.0544], ["Ga", 0.0001, 0.3336, 0.0549], ["N", 0.0, 0.5, 0.0683], ["N", 0.1667, 0.8333, 0.0683], ["N", 0.0, 0.0, 0.0683], ["N", 0.1667, 0.3333, 0.0683], ["N", 0.3333, 0.6667, 0.0683], ["N", 0.3333, 0.1667, 0.0683], ["N", 0.5, 0.5, 0.0683], ["N", 0.6667, 0.8333, 0.0683], ["N", 0.5, 0.0, 0.0683], ["N", 0.6667, 0.3333, 0.0683], ["N", 0.8333, 0.6667, 0.0683], ["N", 0.8333, 0.1667, 0.0683], ["Ga", 0.0, 0.5, 0.1096], ["Ga", 0.1667, 0.8333, 0.1096], ["Ga", 0.0, 0.0, 0.1096], ["Ga", 0.1667, 0.3333, 0.1096], ["Ga", 0.3333, 0.6667, 0.1096], ["Ga", 0.3333, 0.1667, 0.1096], ["Ga", 0.5, 0.5, 0.1096], ["Ga", 0.6667, 0.8333, 0.1096], ["Ga", 0.5, 0.0, 0.1096], ["Ga", 0.6667, 0.3333, 0.1096], ["Ga", 0.8333, 0.6667, 0.1096], ["Ga", 0.8333, 0.1667, 0.1096], ["N", 0.1667, 0.6667, 0.1231], ["N", 0.3333, 1.0, 0.1231], ["N", 0.1667, 0.1667, 0.1231], ["N", 0.3333, 0.5, 0.1231], ["N", 0.5, 0.8333, 0.1231], ["N", 0.5, 0.3333, 0.1231], ["N", 0.6667, 0.6667, 0.1231], ["N", 0.8333, 1.0, 0.1231], ["N", 0.6667, 0.1667, 0.1231], ["N", 0.8333, 0.5, 0.1231], ["N", 0.0, 0.8333, 0.1231], ["N", 1.0, 0.3333, 0.1231], ["Ga", 0.1667, 0.6667, 0.1644], ["Ga", 0.3333, 1.0, 0.1644], ["Ga", 0.1667, 0.1667, 0.1644], ["Ga", 0.3333, 0.5, 0.1644], ["Ga", 0.5, 0.8333, 0.1644], ["Ga", 0.5, 0.3333, 0.1644], ["Ga", 0.6667, 0.6667, 0.1644], ["Ga", 0.8333, 1.0, 0.1644], ["Ga", 0.6667, 0.1667, 0.1644], ["Ga", 0.8333, 0.5, 0.1644], ["Ga", 0.0, 0.8333, 0.1644], ["Ga", 1.0, 0.3333, 0.1644], ["N", 0.0, 0.5, 0.1779], ["N", 0.1667, 0.8333, 0.1779], ["N", 0.0, 0.0, 0.1779], ["N", 0.1667, 0.3333, 0.1779], ["N", 0.3333, 0.6667, 0.1779], ["N", 0.3333, 0.1667, 0.1779], ["N", 0.5, 0.5, 0.1779], ["N", 0.6667, 0.8333, 0.1779], ["N", 0.5, 0.0, 0.1779], ["N", 0.6667, 0.3333, 0.1779], ["N", 0.8333, 0.6667, 0.1779], ["N", 0.8333, 0.1667, 0.1779], ["Ga", 0.0, 0.5, 0.2192], ["Ga", 0.1667, 0.8333, 0.2192], ["Ga", 0.0, 0.0, 0.2192], ["Ga", 0.1667, 0.3333, 0.2192], ["Ga", 0.3333, 0.6667, 0.2192], ["Ga", 0.3333, 0.1667, 0.2192], ["Ga", 0.5, 0.5, 0.2192], ["Ga", 0.6667, 0.8333, 0.2192], ["Ga", 0.5, 0.0, 0.2192], ["Ga", 0.6667, 0.3333, 0.2192], ["Ga", 0.8333, 0.6667, 0.2192], ["Ga", 0.8333, 0.1667, 0.2192], ["N", 0.1667, 0.6667, 0.2327], ["N", 0.3333, 1.0, 0.2327], ["N", 0.1667, 0.1667, 0.2327], ["N", 0.3333, 0.5, 0.2327], ["N", 0.5, 0.8333, 0.2327], ["N", 0.5, 0.3333, 0.2327], ["N", 0.6667, 0.6667, 0.2327], ["N", 0.8333, 1.0, 0.2327], ["N", 0.6667, 0.1667, 0.2327], ["N", 0.8333, 0.5, 0.2327], ["N", 0.0, 0.8333, 0.2327], ["N", 1.0, 0.3333, 0.2327], ["H", 0.3333, 1.0, 0.2542], ["H", 0.1667, 0.1667, 0.2542], ["H", 0.3333, 0.5, 0.2542], ["H", 0.5, 0.8333, 0.2542], ["H", 0.6667, 0.6667, 0.2542], ["H", 0.6667, 0.1667, 0.2542], ["H", 0.8333, 0.5, 0.2542], ["H", 0.0, 0.8333, 0.2542], ["H", 1.0, 0.3333, 0.2542], ["O", 0.927, 0.621, 0.9072], ["O", 0.8316, 0.5035, 0.7273], ["O", 0.5715, 0.3363, 0.754], ["O", 0.6584, 0.8338, 0.6318], ["Zn", 0.8514, 0.0227, 0.9427], ["O", 0.3098, 0.0382, 0.8572], ["Zn", 0.9672, 0.4824, 0.7049], ["O", 0.006, 0.5076, 0.9618], ["O", 0.4861, 0.6633, 0.9103], ["Zn", 0.1667, 0.1621, 0.6482], ["Y", 0.983, 0.4715, 0.8815], ["Zn", 0.6971, 0.1759, 0.8949], ["O", 0.701, 0.0078, 0.9055], ["O", 0.172, 0.3425, 0.6332], ["Zn", 0.0128, 0.653, 0.8138], ["Zn", 0.8789, 0.1879, 0.7091], ["Zn", 0.5397, 0.5714, 0.7024], ["Zn", 0.0421, 0.3512, 0.819], ["Zn", 0.1385, 0.9764, 0.7728], ["O", 0.0045, 0.5009, 0.6303], ["O", 0.5064, 0.4957, 0.9578], ["O", 0.6664, 0.3488, 0.9611], ["Y", 0.9372, 0.142, 0.7697], ["O", 0.4678, 0.0087, 0.7619], ["O", 0.3346, 0.8314, 0.9059], ["Y", 0.1637, 0.6819, 0.6589], ["O", 0.2195, 0.0214, 0.7365], ["Zn", 0.159, 0.1625, 0.9425], ["O", 0.3122, 0.292, 0.9124], ["O", 0.3501, 0.8814, 0.6756], ["Zn", 0.6474, 0.0865, 0.7433], ["O", 0.3558, 0.6302, 0.8493], ["Y", 0.3255, 0.4826, 0.9323], ["Zn", 0.4854, 0.8163, 0.6522], ["O", 0.7628, 0.0173, 0.6845], ["O", 0.8031, 0.7875, 0.9091], ["O", 0.7422, 0.295, 0.8624], ["Zn", 0.3379, 0.9935, 0.6445], ["O", 0.1965, 0.1924, 0.6868], ["O", 0.1702, 0.8233, 0.9594], ["O", 0.4368, 0.6496, 0.68], ["Zn", 0.4812, 0.304, 0.9377], ["Zn", 0.2782, 0.4369, 0.8551], ["O", 0.9602, 0.9589, 0.7846], ["O", 0.3556, 0.4832, 0.7328], ["Zn", 0.9848, 0.3321, 0.944], ["O", 0.7214, 0.715, 0.6872], ["O", 0.4085, 0.7038, 0.7831], ["O", 0.4963, 0.0029, 0.9607], ["O", 0.4668, 0.4815, 0.7964], ["Y", 0.8554, 0.7037, 0.8712], ["Zn", 0.2567, 0.9672, 0.8219], ["Y", 0.1768, 0.1284, 0.8804], ["Zn", 0.8646, 0.6802, 0.7047], ["O", 0.6514, 0.6715, 0.7465], ["Zn", 0.6342, 0.3414, 0.7145], ["O", 0.8213, 0.163, 0.9623], ["Zn", 0.3021, 0.2947, 0.8071], ["Zn", 0.0885, 0.0477, 0.7146], ["O", 0.8389, 0.1674, 0.631], ["O", 0.1721, 0.8362, 0.6294], ["O", 0.324, 0.6666, 0.6301], ["O", 0.6779, 0.5325, 0.849], ["Zn", 0.5236, 0.4792, 0.7564], ["Zn", 0.3168, 0.8086, 0.7723], ["Y", 0.5197, 0.8535, 0.9318], ["Zn", 0.6652, 0.6739, 0.9395], ["Y", 0.5501, 0.306, 0.8497], ["O", 0.1708, 0.5361, 0.9096], ["O", 0.0064, 0.105, 0.9116], ["Y", 0.362, 0.9702, 0.7183], ["O", 0.5286, 0.1761, 0.9145], ["O", 0.7261, 0.9614, 0.7471], ["O", 0.943, 0.4487, 0.8074], ["O", 0.173, 0.8228, 0.7949], ["O", 0.585, 0.1445, 0.7061], ["Y", 0.9932, 0.8239, 0.9352], ["O", 0.9282, 0.8601, 0.7248], ["O", 0.6806, 0.8438, 0.96], ["O", 0.6219, 0.2701, 0.8086], ["O", 0.0819, 0.3668, 0.8582], ["O", 0.9983, 0.994, 0.9624], ["Y", 0.7929, 0.4192, 0.7716], ["Zn", 0.6749, 0.6758, 0.6482], ["Zn", 0.484, 0.696, 0.8208], ["O", 0.8559, 0.3348, 0.9166], ["O", 0.8729, 0.3125, 0.681], ["O", 0.1463, 0.3242, 0.9606], ["Zn", 0.1987, 0.343, 0.7083], ["O", 0.0472, 0.6962, 0.8553], ["Zn", 0.3078, 0.5053, 0.773], ["O", 0.9641, 0.6249, 0.6787], ["Zn", 0.3414, 0.0077, 0.9338], ["O", 0.1455, 0.4929, 0.6924], ["O", 0.863, 0.1413, 0.814], ["Zn", 0.216, 0.8587, 0.8786], ["O", 0.3223, 0.1533, 0.9603], ["O", 0.8218, 0.6555, 0.961], ["O", 0.4972, 0.5025, 0.6318], ["O", 0.8109, 0.6485, 0.6291], ["Zn", 0.6692, 0.598, 0.8111], ["O", 0.8404, 0.6323, 0.7902], ["O", 0.9319, 0.9346, 0.8572], ["Zn", 0.7602, 0.8753, 0.7121], ["Zn", 0.6601, 0.1813, 0.9468], ["Zn", 0.3187, 0.6329, 0.713], ["O", 0.6705, 0.33, 0.6347], ["Zn", 0.8587, 0.9535, 0.8212], ["O", 0.2811, 0.7564, 0.7327], ["Zn", 0.6045, 0.794, 0.7686], ["O", 0.5503, 0.4095, 0.6885], ["O", 0.8263, 0.2517, 0.7512], ["O", 0.1574, 0.3332, 0.7896], ["Zn", 0.3418, 0.6786, 0.8866], ["Zn", 0.8417, 0.5125, 0.6474], ["O", 0.033, 0.1909, 0.728], ["O", 0.1716, 0.9637, 0.9078], ["Zn", 0.8347, 0.9942, 0.6485], ["O", 0.3438, 0.6684, 0.9603], ["Y", 0.6725, 0.1512, 0.6626], ["Zn", 0.5044, 0.3441, 0.6509], ["Zn", 0.8386, 0.4947, 0.9408], ["Zn", 0.4735, 0.1725, 0.7787], ["O", 0.6755, 0.7858, 0.8096], ["Zn", 0.7702, 0.2415, 0.8249], ["O", 0.3309, 0.3009, 0.8489], ["O", 0.5149, 0.0009, 0.631], ["Zn", 0.3377, 0.5125, 0.6492], ["O", 1.0, 0.0138, 0.6316], ["O", 0.3451, 0.169, 0.6328], ["Zn", 0.0014, 0.3381, 0.6492], ["Zn", 0.1781, 0.6638, 0.9415], ["Zn", 0.8383, 0.9678, 0.8891], ["Zn", 0.8521, 0.7744, 0.7627], ["O", 0.2956, 0.1245, 0.796]]}, "definitions": "The barrier for holes is the channel's valence edge less the insulator's, and that for electrons is the insulator's conduction edge less the channel's. By our own rule, the glass's valence edge passes over one filled level for every 20 anions, which in oxides usually puts it 0.2 to 0.7 eV under the highest, and with nitrogen can put it further. Its conduction edge passes over up to as many empty levels that are spread over fewer than ten atoms.", "run_times": ["r²SCAN and HSE06 on the channel's crystal (4 atoms): 11 s on 16 vCPUs (Intel Xeon).", "melt, quench and vibrations of the glass with PET-MAD, 6 runs (126 atoms): 2,283 to 2,630 s each on 4 vCPUs (AMD EPYC).", "r²SCAN relaxation of the glass in the DFT code, 6 runs (126 atoms): 142 to 496 s each on 16 vCPUs (Intel Xeon).", "levels of the glass in the DFT code, once with HSE06 and twice with dielectric-dependent PBE0, 6 runs (126 atoms): 652 to 1,145 s each on 16 vCPUs (Intel Xeon).", "melt and quench of the insulator on the channel with PET-MAD, 10 runs (303 atoms): 1,214 to 1,772 s each on 16 vCPUs (AMD EPYC).", "r²SCAN relaxation of the stack in the DFT code, 10 runs (393 atoms): 318 to 1,704 s each on 16 vCPUs (Intel Xeon)."]}